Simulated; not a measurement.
{"material": "amorphous Fe₅₉B₂₈Mo₁₃", "nominal_atomic_percent": {"B": 28.0, "Fe": 59.0, "Mo": 13.0}, "how_its_cells_were_made": "The learned potential PET-OMat-S 1.0 cooled 4 melts of about 100 atoms (starting temperature 3300 to 3500 K) at 90 to 97 K/ps, with its pressure corrected to DFT's, to 45% of their starting temperature, and then to 300 K in a few ps. VASP, in r²SCAN at one k-point, with collinear spin from a ferromagnetic start, then relaxed each glass's atoms and volume at 0 K. So fast a quench leaves more disorder than a real glass has, and the composition may really crystallise or unmix.", "cell": "Number 3 of 3. One cell's values scatter about the glass's.", "atoms_in_the_cell": {"B": 28, "Fe": 59, "Mo": 13}, "structure": {"method": "A learned potential's quench, relaxed in r²SCAN by VASP.", "cubic_cell_side_angstrom": 10.186, "positions_angstrom": {"B": [[9.09, 4.07, 4.55], [0.97, 8.51, 8.05], [6.24, 8.12, 10.09], [7.58, 1.43, 3.24], [8.0, 6.18, 2.03], [6.19, 10.18, 6.71], [7.41, 4.74, 9.41], [1.94, 4.49, 9.08], [6.75, 2.89, 2.55], [8.7, 8.23, 3.56], [9.5, 5.69, 7.08], [0.49, 1.88, 2.73], [1.14, 9.04, 2.32], [9.49, 9.58, 4.36], [4.33, 2.16, 9.09], [3.39, 0.08, 3.95], [9.79, 9.52, 8.59], [5.13, 2.75, 7.63], [10.18, 5.24, 5.47], [7.15, 7.76, 8.59], [6.93, 0.01, 2.39], [2.56, 3.66, 5.81], [1.09, 3.32, 1.86], [5.03, 7.79, 4.52], [6.22, 6.02, 2.43], [3.79, 1.27, 1.44], [7.72, 3.01, 9.62], [1.44, 4.64, 0.57]], "Fe": [[5.53, 1.85, 5.93], [7.0, 7.14, 3.94], [5.49, 9.16, 8.48], [7.22, 3.48, 7.58], [5.0, 5.78, 4.31], [4.11, 3.57, 4.43], [9.55, 6.07, 3.69], [4.0, 8.02, 0.23], [1.19, 6.55, 9.29], [5.17, 9.08, 3.01], [5.04, 4.25, 2.12], [8.94, 2.98, 2.81], [0.62, 8.05, 4.1], [5.99, 6.15, 0.46], [7.14, 8.16, 1.84], [7.95, 1.35, 6.53], [7.71, 5.32, 5.62], [9.32, 3.45, 6.53], [1.27, 2.53, 9.14], [1.51, 1.02, 1.11], [3.51, 0.37, 9.78], [9.84, 5.15, 1.52], [1.08, 1.94, 6.47], [9.33, 7.5, 8.2], [7.5, 4.22, 1.13], [1.3, 0.3, 3.94], [3.43, 5.62, 0.16], [8.85, 7.51, 5.68], [7.51, 5.87, 7.81], [5.6, 10.0, 0.75], [2.97, 8.17, 4.02], [7.23, 2.91, 4.8], [3.06, 8.44, 8.17], [8.12, 9.3, 9.96], [3.82, 7.23, 6.16], [3.13, 5.72, 7.84], [0.95, 3.38, 4.35], [5.37, 2.3, 0.77], [3.08, 3.11, 0.45], [5.14, 6.78, 8.51], [4.68, 9.64, 5.43], [3.13, 9.57, 1.96], [1.17, 7.11, 6.5], [8.32, 6.65, 10.17], [9.71, 2.5, 0.71], [3.08, 3.12, 7.72], [7.4, 4.74, 3.39], [2.7, 2.18, 2.9], [2.32, 9.48, 6.02], [2.64, 4.59, 2.46], [4.02, 0.73, 7.44], [1.19, 4.59, 7.08], [3.13, 1.62, 5.31], [7.54, 1.51, 1.02], [4.34, 6.91, 2.34], [7.89, 9.38, 7.52], [9.41, 1.52, 4.6], [1.57, 0.38, 8.3], [9.6, 7.66, 1.73]], "Mo": [[0.99, 8.98, 0.07], [6.28, 7.65, 6.39], [2.24, 5.65, 4.71], [7.31, 9.8, 4.67], [5.25, 1.36, 3.27], [9.16, 1.47, 8.7], [9.58, 4.48, 9.1], [9.28, 0.01, 2.29], [5.31, 4.17, 9.27], [6.4, 1.28, 8.72], [5.14, 4.76, 6.54], [1.78, 6.92, 1.8], [10.06, 9.74, 6.41]]}}, "density": {"method": "The volume that VASP's r²SCAN gave after the learned potential's quench.", "known_error": "Against 31 measured amorphous metals it was 3% high on average, and its root-mean-square error in a change was 9%.", "g_per_cm3": 7.61}}